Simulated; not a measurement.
{"formula": "BiSc2SbO8", "space_group": "Cmmm", "property": "dielectric response", "method": {"name": "r²SCAN perturbation theory, at 0 K", "program": "dft", "known_error": "In our tests of r²SCAN on salts of Pb or Bi, without spin–orbit coupling, the static permittivity was typically 17% from the measured one and up to 68% (12 crystals), and no electronic permittivity under 10 was compared with a measurement."}, "notes": ["The indices and the reflectance, at normal incidence, hold well below the gap and above the vibrations, and the polarisability is by Clausius and Mossotti's relation. A single permittivity is a mean over directions, and the single index and the reflectance follow from the mean electronic permittivity. The principal indices are listed lowest first, and the birefringence is their spread.", "Tensors have x along a and y in the plane of a and b, and a Born tensor is that of the atom at its site's listed position, with a row for each direction of the field. An element's sites are numbered in the structure's order.", "The listed frequencies are harmonic, at Γ and transverse, with each degenerate set given once. Stability away from Γ wasn't calculated.", "The remaining notes are on the crystal's structure and ground state.", "The gap in r²SCAN is typically 20 to 30% too narrow, by our tests."], "caution": "Some of these results are doubtful; see the notes after them.", "structure": {"cell": {"a": 6.661, "b": 6.923, "c": 6.429}, "sites": [["Bi", "2a", 0, 0, 0], ["Sc", "4l", 0, 0.5, 0.2566], ["Sb", "2d", 0, 0, 0.5], ["O", "4g", 0.3066, 0, 0], ["O", "4h", 0.2947, 0, 0.5], ["O", "8n", 0, 0.191, 0.263]], "relaxed_in": "r²SCAN", "starting_structure": "a calculated one from the Alexandria database"}, "values": {"static_permittivity": 15.3, "electronic_permittivity": 4.78, "ionic_permittivity": 10.5, "refractive_index": 2.19, "principal_refractive_indices": [2.044, 2.249, 2.258], "birefringence": 0.214, "reflectance_below_the_gap": 0.139, "electronic_polarisability_Å3_per_formula_unit": 19.7, "static_permittivity_tensor": [[14.8, 0, 0], [0, 15.7, 0], [0, 0, 15.5]], "electronic_permittivity_tensor": [[5.1, 0, 0], [0, 4.18, 0], [0, 0, 5.06]], "born_charges_e": [{"site": "Bi", "mean": 4.86, "tensor": [[5.09, 0, 0], [0, 3.93, 0], [0, 0, 5.57]]}, {"site": "Sc", "mean": 4.24, "tensor": [[4.07, 0, 0], [0, 4.36, 0], [0, 0, 4.31]]}, {"site": "Sb", "mean": 5.02, "tensor": [[5.44, 0, 0], [0, 3.57, 0], [0, 0, 6.05]]}, {"site": "O1", "mean": -2.35, "tensor": [[-3.35, 0, 0], [0, -1.27, 0], [0, 0, -2.44]]}, {"site": "O2", "mean": -2.46, "tensor": [[-3.4, 0, 0], [0, -1.34, 0], [0, 0, -2.64]]}, {"site": "O3", "mean": -2.19, "tensor": [[-1.29, 0, 0], [0, -2.74, -0.02], [0, 0.1, -2.52]]}], "infrared_active_frequencies_cm-1": [111, 163, 174, 225, 256, 274, 281, 295, 361, 381, 483, 485, 538, 553, 576, 625, 647], "permittivity_that_each_adds": [0.32, 0.09, 0.06, 1.42, 2.19, 1.32, 0.14, 0.1, 0.03, 3.12, 0.1, 0.26, 0.43, 0.0, 0.68, 0.28, 0.02], "other_optical_frequencies_cm-1": [115, 181, 223, 261, 262, 282, 360, 380, 422, 433, 438, 500, 559, 603, 644, 739], "highest_polar_longitudinal_frequency_cm-1": 768}, "ground_state": {"method": "r²SCAN", "program": "dft", "energy_above_hull_meV_per_atom": 21, "magnetic_order": "none"}, "notes_on_the_results": {"notes": ["The k-mesh may be coarse for the vibrations. It wasn't refined further, since a small error in their forces would change the static permittivity by under 4%.", "The least direct gap is only 1.10 eV in r²SCAN, whose gaps are usually too narrow, and spin–orbit coupling is left out, so the electronic permittivity and the figures that follow from it may be far off.", "Of the 10.5 that the ions add to the mean permittivity, 3.12 comes from the vibration at 381 cm⁻¹ (kinetic energy 66% O and 25% Sc), 2.19 from that at 256 cm⁻¹ (66% O and 30% Sc) and 1.42 from that at 225 cm⁻¹ (87% O). The lowest vibration that adds 0.1 or more is at 111 cm⁻¹ (51% Bi and 41% Sb), and adds 0.32. The polar vibrations' mean frequency, weighted by what each adds and taken over inverse squares, is 274 cm⁻¹.", "The lowest optical vibration's kinetic energy is 51% Bi and 41% Sb, and the highest one's 100% O.", "The structure's symmetry forbids piezoelectricity."]}, "run_times": {"this_property": ["r²SCAN DFPT Γ-point phonons, permittivity and Born charges with their ground state (12 atoms, 150 k-points, further k-points of its own for the field's response): 96 s on 16 vCPUs (Intel Xeon)."]}}